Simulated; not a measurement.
{"formula": "La2Pd2Pt4P", "space_group": "I4/mmm", "property": "optical response and colour of a metal", "method": {"name": "r²SCAN", "program": "dft", "known_error": "In our tests on 21 metals, its reflectance near 633 nm missed the measured one by 4 percentage points in the median, but by 19 to 28 in copper, TiN and AuAl₂, and in an earlier test by 38 in VN."}, "notes": ["The spectrum is that of independent particles, without local fields or spin–orbit coupling. The free electrons' damping isn't calculated, but taken as 0.1 eV. The transitions between bands are smeared by 0.1 eV, and their lifetimes, which would smooth peaks and dips, are left out.", "A reflectance is a flat surface's at normal incidence, and the colour is that of its mirror reflection in daylight. They and ε are means over polarisations. The film is free-standing and has that mean ε, and the sunlight is AM1.5G. The sphere is far smaller than the wavelength, and a value for a range is a mean over photon energy. The dip is the lowest clear local minimum from 390 to 750 nm, and its place is only rough.", "r²SCAN misplaces the f levels of La, so the transitions from or to them are unreliable.", "The lowest plasmon is taken as the first energy at which ε₁ rises through zero with an ε₂ under 2, or under 5 if that zero is sharp. The strongest peak of energy loss can lie far higher. Over 8 eV ε₁ often grazes zero, so the plasmon can be many eV wide, and another zero could have counted. Its energy hasn't been tested against measurement."], "values": {"unscreened_plasma_energy_of_free_electrons_eV": 4.05, "least_unscreened_plasma_energy_over_polarisations_eV": 2.46, "polarisation_of_plasmon_and_onset": "across c", "lowest_plasmon_eV": 11.27, "interband_onset_eV": null, "reflectance_percent": {"450 nm": 47, "550 nm": 44, "633 nm": 49, "650 nm": 51}, "permittivity_at_633_nm": {"ε1": -1.5, "ε2": 13}, "dip_in_reflectance": {"wavelength_nm": 500, "reflectance_percent": 42}, "interband_ε2": {"0.5 eV": 38, "0.75 eV": 53, "1 eV": 33, "1.25 eV": 23, "1.5 eV": 24, "2 eV": 12, "3 eV": 13, "5 eV": 9.4}, "plasmonic_quality_−ε1/ε2_at_633_nm": 0.12, "colour_CIELAB": {"L*": 72, "a*": 4, "b*": -2, "C*": 5}, "sunlight_absorbed_by_an_opaque_piece_percent": 45, "daylight_through_a_10_nm_film_percent": 34, "width_of_hyperbolic_range_eV": 0.0, "absorption_of_a_small_sphere_in_water_um2_per_um3": {"400 to 700 nm": 16, "700 to 1350 nm": 5.8}, "mean_interband_ε2_from_800_to_2500_nm": 35}, "structure": {"cell": {"a": 6.246, "c": 8.698}, "sites": [["La", "4d", 0, 0.5, 0.25], ["Pd", "4e", 0, 0, 0.2731], ["Pt", "8h", 0.2666, 0.2666, 0], ["P", "2a", 0, 0, 0]], "relaxed_in": "r²SCAN", "starting_structure": "a calculated one from the Alexandria database"}, "ground_state": {"method": "r²SCAN", "program": "dft", "energy_above_hull_meV_per_atom": 90, "magnetic_order": "none"}, "notes_on_the_results": {"notes": ["The free electrons' plasma energy is 4.05 eV (4.6 across c and 2.5 along c). The plasmon is given for light polarised across c, where the crystal conducts best. That polarisation's ε₁ first rises through zero at 2.15 eV, but with an ε₂ of 13 that is too damped to count as a plasmon. The lowest zero that is sharp, or has little loss, is the plasmon at 11.27 eV.", "Up to 8 eV, the mean ε₂ of the transitions between bands has local peaks of 54 at 0.7 eV and 15 at 2.8 eV. For light polarised across c, the ε₂ of the transitions between bands is already over 1 at 0.3 eV, the lowest energy that is looked at, so no onset is given. A clear window, in which it stays under 1 just above the plasmon, is looked for only where the plasmon lies under 5 eV.", "At 633 nm, by axis, ε is −3.4 + 14i across c and 2.2 + 11i along c. Depending on the polarisation, it reflects 53% across c and 40% along c, a contrast of 13 points.", "The absorption of a small sphere of it in water has no strong, clear peak between 0.5 and 5 eV, but rises to 51 μm² per μm³ by 5 eV. The sphere's plasmon needs ε₁ near −3.5 and a small ε₂.", "From 0.34 eV to 0.86 eV, ε₁ is negative for one polarisation and positive for another, and that is the widest of several such stretches. But to count as hyperbolic it has to be larger in size than ε₂ in both, and no such range is 0.05 eV wide. Within that stretch it comes nearest at 0.49 eV, where ε is −48 + 60i across c and 27 + 34i along c."]}, "run_times": {"this_property": ["r²SCAN single point with independent-particle optics (9 atoms, 7×7×7 k-mesh, 173 bands, k·p interpolation between the k-points): 2.0 min on 4 vCPUs (AMD EPYC)."]}}